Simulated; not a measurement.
{"formula": "TlEuMo2O8", "space_group": "Pbcn", "property": "effective masses", "method": {"name": "r²SCAN without spin–orbit coupling or phonons, as the bare bands' conductivity masses, averaged over each edge's carriers at 300 K", "program": "The DFT code and BoltzTraP2 26.3.1"}, "notes": ["A carrier's mass is the harmonic mean over directions.", "The distance to the next band is the least at one k-point, among the states within 0.1 eV of the edge.", "A density-of-states mass is that of one band with both spins which would hold as many carriers.", "Spin–orbit coupling on its heavy atoms can change the masses markedly.", "The moments are held in their order, which a real crystal may have lost at 300 K. Another order, even of nearly the same energy, can halve or double a heavy mass.", "Values are capped at 50 mₑ. A heavier mass is only rough, and the interpolation's noise can make it far too light.", "Coordinates of k are in the reciprocal axes of the conventional cell.", "The remaining notes are on the crystal's structure and ground state.", "r²SCAN puts Eu's filled 4f levels too high, which narrows the gap of a compound of divalent Eu or closes it, and its volume can be 5% too small. It also binds trivalent Eu too weakly, by about 0.6 eV for each Eu atom beyond its usual error, in our test against measurement.", "Beside the open 4f shell of trivalent Ce, Eu or Yb, the gap in r²SCAN usually opens at the 4f levels, and was 4 to 8 times too narrow in our tests on five oxides.", "r²SCAN can choose the wrong magnetic order, or give one to a crystal that really has none."], "caution": "Some of these results are doubtful; see the notes after them.", "values": {"electron_mass_mₑ": 9.2, "electron_masses_by_direction_mₑ": {"along a": 4.4, "along c": 10, "along b": "over 50"}, "electron_density_of_states_mass_mₑ": 5.3, "effective_density_of_conduction_states_at_300_K_per_cm3": 3e+20, "conduction_bottom_at": "Γ", "distance_to_the_next_conduction_band_of_its_spin_eV": 0.0, "distance_to_the_conduction_bottom_of_the_other_spin_eV": 3.29, "hole_mass_mₑ": 4.8, "hole_masses_by_direction_mₑ": {"along a": 2.6, "along c": 4.5, "along b": "over 50"}, "hole_density_of_states_mass_mₑ": 5.8, "effective_density_of_valence_states_at_300_K_per_cm3": 3.5e+20, "valence_top_at": "near k = (0.38, 0, 0)", "distance_to_the_next_valence_band_of_its_spin_eV": 0.0, "distance_to_the_valence_top_of_the_other_spin_eV": 0.02}, "structure": {"cell": {"a": 5.148, "b": 18.705, "c": 8.063}, "sites": [["Tl", "4c", 0, 0.2308, 0.25], ["Eu", "4c", 0, 0.9926, 0.25], ["Mo", "8d", 0.0197, 0.4, 0.5195], ["O", "8d", 0.1077, 0.3146, 0.9736], ["O", "8d", 0.224, 0.4003, 0.3439], ["O", "8d", 0.2378, 0.4086, 0.6922], ["O", "8d", 0.2448, 0.4653, 0.005]], "relaxed_in": "r²SCAN", "starting_structure": "a calculated one from the Materials Project"}, "ground_state": {"method": "r²SCAN", "program": "dft", "energy_above_hull_meV_per_atom": 0, "magnetic_order": "ferromagnetic", "kind_of_order_is_decided_in_this_method": false}, "notes_on_the_results": {"notes": ["Electrons, whose edge lies at Γ: 4.37 mₑ along a, 10.3 along c and 33000 along b, with a harmonic mean of 9.21. Their density-of-states mass, that of one band with both spins which would hold as many carriers as all their valleys do, is 5.29 mₑ. Two bands of one spin meet at the edge, to within 5 meV. The other spin's edge lies about 3.29 eV higher.", "Holes, whose edge lies at a point near k = (0.38, 0, 0): 2.57 mₑ along a, 4.49 along c and 53 along b, with a harmonic mean of 4.76. Their density-of-states mass, that of one band with both spins which would hold as many carriers as all their valleys do, is 5.82 mₑ. At the edge's own wavevector, the next band of its spin lies 0.03 eV lower. Among the states within 0.1 eV of the edge, that vertical distance falls to zero. The other spin's edge lies about 0.02 eV lower.", "The gap of these bands, 0.28 eV, is well under HSE06's, 2.55, so their edges may be other states than the real ones, or have other shapes.", "The remaining notes are on the crystal's structure and ground state.", "Its Eu has a moment of about 6 μB, which marks it as trivalent, or nearly so. The real trivalent ion has no moment in its ground state, since its orbital moment, which is left out here, cancels its spin. r²SCAN also puts its one empty majority-spin 4f level at or just above the Fermi level, which closes any real gap or makes it far too narrow.", "The magnetic order is undecided, since the lowest states are too close to rank with confidence.", "The ground state's band edges weren't searched for again with spin–orbit coupling, so its gap with that may be too wide."], "on_the_method": {"known_error": "We have no test on magnets or on bands as narrow as its electrons' and holes', whose masses depend strongly on the functional, and whose real carriers often hop as small polarons."}}, "run_times": {"this_property": ["r²SCAN single point with band energies, 9 runs (48 atoms, 64 k-points, spin-polarised): from 50 s (bands at 1 k-point) to 5.0 min (bands at 160 k-points) on 16 vCPUs (AMD EPYC), summing to 25 min.", "BoltzTraP2, band interpolation and Boltzmann transport (48 atoms, 24 bands, 278 irreducible k-points): 11 s on 4 vCPUs (Intel Xeon).", "Together these used 6.7 vCPU-hours."]}}